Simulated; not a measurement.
{"formula": "Ca2LuWO6", "space_group": "C2/m", "property": "band gap", "method": {"name": "HSE06, without phonons or spin–orbit coupling", "program": "dft", "known_error": "In our one test on a magnet of a 4d or 5d metal HSE06's gap was about 2 eV wider than the measured one, and in 44 magnetic insulators of 3d metals it missed by 0.7 eV on average."}, "notes": ["Whether the gap is direct is judged in the zone of the magnetic cell, which is twice as large as the crystal's primitive cell and folds its bands.", "Spin–orbit coupling, which is left out, may change this gap.", "An atomic sphere holds only a third to three quarters of a 4d or 5d ion's spin.", "The remaining notes are on the crystal's structure and ground state.", "The gap in r²SCAN+U may be too narrow, but a U on Mo or W can also open a gap in a crystal that is really a metal.", "The magnetic orders were compared without spin–orbit coupling, which is strong on W, and can change which is lowest.", "r²SCAN+U can choose the wrong magnetic order, or give one to a crystal that really has none.", "A U can give moments to a compound with one d electron that really has none, as it does the metal SrVO₃, and VO₂, whose ions really pair."], "caution": "Some of these results are doubtful; see the notes after them.", "structure": {"cell": {"a": 9.683, "b": 5.751, "c": 5.672, "beta": 125.28}, "sites": [["Ca", "4i", 0.2484, 0, 0.718], ["Lu", "2a", 0, 0, 0], ["W", "2d", 0, 0.5, 0.5], ["O", "4i", 0.2712, 0, 0.1566], ["O", "8j", 0.0657, 0.2582, 0.3264]], "relaxed_in": "r²SCAN+U (U = 3 eV on W)", "starting_structure": "a calculated one from the Alexandria database"}, "values": {"band_gap_eV": 1.45, "gap_type": "indirect", "least_direct_gap_eV": 1.55, "band_gap_with_spin_orbit_eV": null, "sizes_of_the_largest_moments_within_atomic_spheres_μB": {"W": 0.42}}, "ground_state": {"method": "r²SCAN+U", "program": "dft", "energy_above_hull_meV_per_atom": 61, "band_gap_eV": 1.51, "band_gap_with_spin_orbit_eV": 1.48, "magnetic_order": "antiferromagnetic"}, "notes_on_the_results": {"notes": ["HSE06 can hold up moments and open a false gap in a compound of a 4d or 5d metal that is really a metal, as many ruthenates and molybdates are.", "HSE06 with spin–orbit coupling isn't set up here for magnets. The change that the coupling makes in r²SCAN+U would leave a gap of 1.42 eV, but what it does to this partly filled shell there needn't hold in HSE06.", "The remaining notes are on the crystal's structure and ground state.", "The lowest calculated mixture of competing phases rests on the fitted energy of W, with which that metal's compounds are usually off by 0.1 eV for each of its atoms, and seldom by over 0.3. Alloys and other metal-rich compounds of W are left out in r²SCAN+U, and one of them might lower the mixture."]}, "run_times": {"this_property": ["HSE06 single point with band energies, 2 runs (20 atoms, 36 k-points, bands at 9 k-points, spin-polarised): 39 to 56 s each on 16 vCPUs (AMD EPYC).", "PBEsol+U single point, 2 runs (20 atoms, 12 k-points, spin-polarised): 18 s each on 4 vCPUs (Intel Xeon).", "PBEsol+U search for the lowest filling of the orbitals (20 atoms, 12 k-points, spin-polarised, light settings): 92 s on 4 vCPUs (Intel Xeon).", "Together these used 34 vCPU-minutes."]}}